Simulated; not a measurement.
{"formula": "YAgTe2", "space_group": "P-42_1m", "property": "dielectric response", "method": {"name": "r²SCAN perturbation theory for the field, and r²SCAN+rVV10 finite displacements for the vibrations, at 0 K", "program": "dft"}, "notes": ["In our tests on crystals that have gaps under 1.5 eV and no Pb or Bi, the electronic permittivity was up to 40% off.", "The indices and the reflectance, at normal incidence, hold well below the gap and above the vibrations, and the polarisability is by Clausius and Mossotti's relation. A single permittivity is a mean over directions, and the single index and the reflectance follow from the mean electronic permittivity. The principal indices are listed lowest first, and the birefringence is their spread.", "Tensors have x along a and y in the plane of a and b, and a Born tensor is that of the atom at its site's listed position, with a row for each direction of the field.", "The listed frequencies are harmonic, at Γ and transverse, with each degenerate set given once. Stability away from Γ wasn't calculated.", "The static permittivity is for a cell that keeps its shape, so it leaves out any part from a piezoelectric strain.", "The values leave out spin–orbit coupling.", "The remaining notes are on the crystal's structure and ground state.", "r²SCAN+rVV10 puts Cu's and Ag's filled d levels too high, so such a compound's gap is typically 0.6 to 1.1 eV too narrow, and can close."], "caution": "Some of these results are doubtful; see the notes after them.", "values": {"static_permittivity": 17.2, "electronic_permittivity": 9.74, "ionic_permittivity": 7.5, "refractive_index": 3.12, "principal_refractive_indices": [3.025, 3.167, 3.167], "birefringence": 0.142, "reflectance_below_the_gap": 0.265, "electronic_polarisability_Å3_per_formula_unit": 20.8, "static_permittivity_tensor": [[17.7, 0, 0], [0, 17.7, 0], [0, 0, 16.2]], "electronic_permittivity_tensor": [[10.0, 0, 0], [0, 10.0, 0], [0, 0, 9.15]], "born_charges_e": [{"site": "Ag", "mean": 1.01, "tensor": [[1.14, 0.09, 0], [-0.09, 1.14, 0], [0, 0, 0.76]]}, {"site": "Y", "mean": 4.3, "tensor": [[4.21, -0.31, 0], [-0.31, 4.21, 0], [0, 0, 4.47]]}, {"site": "Te", "mean": -2.66, "tensor": [[-2.68, -0.93, -0.09], [-0.93, -2.68, -0.09], [0.01, 0.01, -2.62]]}], "infrared_active_frequencies_cm-1": [43, 68, 77, 110, 113, 139, 154, 155, 165], "permittivity_that_each_adds": [0.58, 0.06, 0.03, 0.69, 1.08, 1.9, 0.44, 0.92, 1.81], "other_optical_frequencies_cm-1": [40, 64, 80, 110, 131, 149], "highest_polar_longitudinal_frequency_cm-1": 197}, "structure": {"cell": {"a": 7.114, "c": 4.633}, "sites": [["Ag", "2a", 0, 0, 0], ["Y", "2c", 0, 0.5, 0.2001], ["Te", "4e", 0.2026, 0.7026, 0.7129]], "relaxed_in": "r²SCAN+rVV10", "starting_structure": "a calculated one from the Materials Project"}, "ground_state": {"method": "r²SCAN+rVV10", "program": "dft", "energy_above_hull_meV_per_atom": 2, "magnetic_order": "none"}, "notes_on_the_results": {"notes": ["The least direct gap is only 1.10 eV in r²SCAN, whose gaps are usually too narrow, so the electronic permittivity and the figures that follow from it may be too large. In our tests r²SCAN's ε∞ was 7% above measurement in GaAs, but 29% in Cu₂O, whose band edge has d states.", "Of the 7.50 that the ions add to the mean permittivity, 1.90 comes from the vibration at 139 cm⁻¹ (kinetic energy 56% Y and 44% Te), 1.81 from that at 165 cm⁻¹ (65% Y and 34% Te) and 1.08 from that at 113 cm⁻¹ (64% Te and 28% Ag). The lowest vibration that adds 0.1 or more is at 43 cm⁻¹ (42% Ag, 35% Te and 24% Y), and adds 0.58. The polar vibrations' mean frequency, weighted by what each adds and taken over inverse squares, is 103 cm⁻¹.", "The lowest optical vibration's kinetic energy is 68% Ag and 32% Te, and the highest one's 65% Y and 34% Te.", "The remaining notes are on the crystal's structure and ground state.", "Only estimates put some other structures of this formula higher, so one may still be lower. They rest on stored DFT results in the DFT code's r²SCAN, shifted by a fit to the scale of the DFT code's r²SCAN+rVV10. Only the shift depends on structures that a learned potential relaxed."], "on_the_method": {"known_error": "In our tests against measurements, in r²SCAN, electronic permittivities over 5, in transition metals' compounds, were typically 16% too high (12 crystals), and static ones under 20 in those compounds were 13% off (10, mostly measured at room temperature)."}}, "run_times": {"this_property": ["r²SCAN+rVV10 finite-difference Γ-point phonons with their ground state (8 atoms, 90 k-points): 28 s on 16 vCPUs (AMD EPYC).", "r²SCAN DFPT permittivity and Born charges with their ground state (8 atoms, 90 k-points, further k-points of its own for the field's response): 39 s on 16 vCPUs (AMD EPYC).", "Together these used 18 vCPU-minutes."]}}